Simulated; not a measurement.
{"formula": "TiCr3Ni12", "space_group": "P4/mmm", "property": "electric field gradients and quadrupole couplings", "method": {"name": "r²SCAN", "program": "our DFT code", "known_error": "In our tests on 74 crystals, none a known magnet or with a U, 83 quadrupole couplings lay typically 10% from the measured ones, but small ones can be far off, and in four salts with nearly degenerate d orbitals Fe's Mössbauer splittings were mostly 1.6 to 3 times too large."}, "notes": ["The gradients are for atoms at rest. Vzz is the tensor's principal value of largest size. A coupling is the size of eQVzz/h, for the isotope's tabulated quadrupole moment Q (Stone, IAEA, INDC(NDS)-0833, 2021). A site's number counts its element's sites in the structure's order.", "The gradients are those of the magnetic state, whose order, uneven filling of the orbitals or slight distortion can give a site a gradient or an asymmetry that the structure's symmetry forbids. Where it makes a site's atoms differ, the largest is given. An NQR line leaves out the hyperfine field of that order, which would split it.", "The remaining notes are on the crystal's structure and ground state.", "r²SCAN puts the magnetic metals Cr, Fe and Co too low in energy beside many of their compounds, so one that has been made can seem unstable, most of all where that element is among its competing phases.", "r²SCAN can give a metal moments that are too large, or that the real one lacks, and can choose the wrong order."], "caution": "Some of these results are doubtful; see the notes after them.", "values": {"sites": {"Ti": {"Vzz_1e21_V_per_m2": -0.1, "asymmetry": 0.0, "Vzz_axis": "along c", "isotope": "49Ti", "quadrupole_coupling_size_MHz": 0.618, "highest_NQR_line_MHz": 0.133}, "Cr1": {"Vzz_1e21_V_per_m2": -0.18, "asymmetry": 0.0, "isotope": "53Cr", "quadrupole_coupling_size_MHz": 0.649, "highest_NQR_line_MHz": 0.325}, "Cr2": {"Vzz_1e21_V_per_m2": 0.17, "asymmetry": 0.0, "isotope": "53Cr", "quadrupole_coupling_size_MHz": 0.6, "highest_NQR_line_MHz": 0.3}, "Ni1": {"Vzz_1e21_V_per_m2": -3.76, "asymmetry": 0.0, "isotope": "61Ni", "quadrupole_coupling_size_MHz": 14.7, "highest_NQR_line_MHz": 7.37}, "Ni2": {"Vzz_1e21_V_per_m2": -2.49, "asymmetry": 0.0, "isotope": "61Ni", "quadrupole_coupling_size_MHz": 9.74, "highest_NQR_line_MHz": 4.87}, "Ni3": {"Vzz_1e21_V_per_m2": -2.15, "asymmetry": 0.0, "isotope": "61Ni", "quadrupole_coupling_size_MHz": 8.41, "highest_NQR_line_MHz": 4.2}, "Ni4": {"Vzz_1e21_V_per_m2": -2.3, "asymmetry": 0.17, "isotope": "61Ni", "quadrupole_coupling_size_MHz": 9.01, "highest_NQR_line_MHz": 4.52}, "Ni5": {"Vzz_1e21_V_per_m2": -2.75, "asymmetry": 0.07, "isotope": "61Ni", "quadrupole_coupling_size_MHz": 10.8, "highest_NQR_line_MHz": 5.39}}}, "structure": {"cell": {"a": 3.54, "c": 14.161}, "sites": [["Ti", "1a", 0, 0, 0], ["Cr", "1b", 0, 0, 0.5], ["Cr", "2g", 0, 0, 0.2528], ["Ni", "1c", 0.5, 0.5, 0], ["Ni", "1d", 0.5, 0.5, 0.5], ["Ni", "2h", 0.5, 0.5, 0.2509], ["Ni", "4i", 0, 0.5, 0.1267], ["Ni", "4i", 0, 0.5, 0.3754]], "relaxed_in": "r²SCAN", "starting_structure": "a calculated one from the Alexandria database"}, "ground_state": {"method": "r²SCAN", "program": "our DFT code", "energy_above_hull_meV_per_atom": 26, "magnetic_order": "ferromagnetic", "kind_of_order_is_decided_in_this_method": false}, "notes_on_the_results": {"notes": ["At Ti, a coarser mesh of k-points changes the gradient by 10%.", "The gradient at Ni1, Ni2, Ni3, Ni4 and Ni5 is less sure than the known error says. In our repeats of gradients over 0.3 × 10²¹ V/m² that passed our other checks, our DFT code's and VASP's sizes differed by over a quarter at 17 of 48 sites of Ni and 12 of 44 of Ir, against 4% of all others.", "At Cr1, Cr2, Ni1, Ni2, Ni3, Ni4 and Ni5, a coarser mesh of k-points may change the gradient by up to a quarter, or by 0.04 × 10²¹ V/m² where it is small.", "The remaining notes are on the crystal's structure and ground state.", "The magnetic order is undecided, since the lowest states are too close to rank with confidence."]}, "run_times": {"this_property": ["Our DFT code, r²SCAN single point with electric field gradients, 2 runs (16 atoms, spin-polarised): 56 s (484 k-points) and 1.8 min (1,014 k-points) on 16 vCPUs (AMD EPYC)."]}}